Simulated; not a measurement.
{"formula": "VMo4Cr", "space_group": "P4/mmm", "property": "Bader charges", "method": {"name": "r²SCAN, with Bader's analysis of the density", "program": "our DFT code", "known_error": "In our tests on over 100 crystals, our DFT code's and VASP's mean charges of an element differed by 0.01 e in the median, and by about 0.3 e at most, in perchlorates, where our DFT code's match a calculation with all the electrons."}, "notes": ["Sites are numbered by element in the order of the structure's list, and are given only where an element's atoms differ by 0.05 e or more.", "A Bader charge is not an oxidation state: in a salt it's usually smaller, and in an alloy it also counts how the atoms share the space.", "Our own script averages the atoms' charges, and gives any maximum of the density on a bond between two like atoms of a non-metal or metalloid to those atoms.", "Electrons between the atoms, as in an electride, count as an atom's unless the density has a maximum there.", "The remaining notes are on the crystal's structure and ground state.", "r²SCAN puts the magnetic metals Cr, Fe and Co too low in energy beside many of their compounds, so one that has been made can seem unstable, most of all where that element is among its competing phases."], "structure": {"cell": {"a": 3.076, "c": 9.216}, "sites": [["V", "1a", 0, 0, 0], ["Mo", "2g", 0, 0, 0.3382], ["Mo", "2h", 0.5, 0.5, 0.1664], ["Cr", "1d", 0.5, 0.5, 0.5]], "relaxed_in": "r²SCAN", "starting_structure": "a calculated one from the Alexandria database"}, "values": {"mean_charges_e": {"V": 0.7, "Mo": -0.22, "Cr": 0.18}, "charges_of_unlike_sites_e": {"Mo1": -0.11, "Mo2": -0.33}, "mean_basin_volumes_Å3": {"V": 10.7, "Mo": 16.2, "Cr": 11.7}}, "ground_state": {"method": "r²SCAN", "program": "our DFT code", "energy_above_hull_meV_per_atom": 86, "magnetic_order": "none"}, "run_times": {"this_property": ["Our DFT code, r²SCAN single point with Bader charges (6 atoms, 1,024 k-points): 20 s on 4 vCPUs (AMD EPYC)."]}}